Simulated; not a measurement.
{"formula": "Na3Y(BO3)2", "space_group": "P2_1/c", "property": "electronic permittivity and Born charges", "method": {"name": "HSE06 perturbation theory, with the ions held, on the structure from r²SCAN", "program": "dft", "known_error": "In our tests of HSE06 on 19 crystals without moments, the electronic permittivity was typically 2% from the measured one, and at worst 35% too low."}, "notes": ["The indices and the reflectance, at normal incidence, hold well below the gap and above the vibrations, and the polarisability is by Clausius and Mossotti's relation. A single permittivity is a mean over directions, and the single index and the reflectance follow from the mean electronic permittivity. The principal indices are listed lowest first, and the birefringence is their spread.", "Tensors have x along a and y in the plane of a and b, and a Born tensor is that of the atom at its site's listed position, with a row for each direction of the field. An element's sites are numbered in the structure's order.", "The structure's stability wasn't tested in HSE06.", "The remaining notes are on the crystal's structure and ground state.", "The gap in r²SCAN is typically 20 to 30% too narrow, by our tests."], "values": {"electronic_permittivity": 2.56, "refractive_index": 1.6, "principal_refractive_indices": [1.581, 1.606, 1.61], "birefringence": 0.029, "reflectance_below_the_gap": 0.053, "electronic_polarisability_Å3_per_formula_unit": 11.8, "electronic_permittivity_tensor": [[2.51, 0, 0.03], [0, 2.58, 0], [0.03, 0, 2.58]], "born_charges_e": [{"site": "Na1", "mean": 1.06, "tensor": [[1.02, 0, -0.07], [-0.02, 1.08, 0.08], [-0.14, 0.05, 1.09]]}, {"site": "Na2", "mean": 1.1, "tensor": [[1.08, -0.01, -0.02], [-0.03, 1.07, 0.05], [-0.04, -0.01, 1.15]]}, {"site": "Na3", "mean": 1.1, "tensor": [[1.05, 0, 0.06], [-0.04, 1.14, -0.08], [0.13, -0.07, 1.11]]}, {"site": "Y", "mean": 3.57, "tensor": [[3.59, -0.24, -0.02], [0.11, 3.72, 0.18], [0.06, 0, 3.41]]}, {"site": "B1", "mean": 1.73, "tensor": [[0.49, 0.28, 0.01], [0.33, 2.56, 0.18], [0.01, 0.28, 2.15]]}, {"site": "B2", "mean": 2.1, "tensor": [[2.64, -1.04, 0.59], [-0.66, 1.34, 0.78], [0.42, 0.83, 2.33]]}, {"site": "O1", "mean": -1.78, "tensor": [[-0.99, -0.11, 0.03], [-0.11, -2.31, -0.12], [0.01, -0.22, -2.03]]}, {"site": "O2", "mean": -1.67, "tensor": [[-1.04, 0.16, -0.03], [0.26, -2.25, -0.02], [-0.06, 0.06, -1.71]]}, {"site": "O3", "mean": -1.85, "tensor": [[-2.62, 0.48, 0.21], [0.4, -1.56, -0.19], [0.31, -0.29, -1.35]]}, {"site": "O4", "mean": -1.82, "tensor": [[-1.33, 0.06, -0.13], [0.05, -1.55, -0.83], [-0.07, -0.9, -2.59]]}, {"site": "O5", "mean": -1.69, "tensor": [[-1.06, -0.01, -0.13], [0.01, -2.07, -0.21], [-0.1, -0.35, -1.93]]}, {"site": "O6", "mean": -1.87, "tensor": [[-2.82, -0.03, -0.5], [0.01, -1.17, 0], [-0.53, -0.02, -1.63]]}]}, "structure": {"cell": {"a": 6.47, "b": 8.485, "c": 11.991, "beta": 118.19}, "sites": [["Na", "4e", 0.0595, 0.203, 0.0699], ["Na", "4e", 0.3297, 0.5559, 0.1134], ["Na", "4e", 0.3987, 0.7001, 0.383], ["Y", "4e", 0.0958, 0.1274, 0.8279], ["B", "4e", 0.1703, 0.0574, 0.3797], ["B", "4e", 0.3626, 0.5882, 0.6241], ["O", "4e", 0.0789, 0.1159, 0.2561], ["O", "4e", 0.1426, 0.5999, 0.8936], ["O", "4e", 0.2358, 0.6914, 0.6577], ["O", "4e", 0.2529, 0.5082, 0.5102], ["O", "4e", 0.2697, 0.1637, 0.4768], ["O", "4e", 0.401, 0.064, 0.7972]], "relaxed_in": "r²SCAN", "starting_structure": "a measured one from the Crystallography Open Database"}, "ground_state": {"method": "r²SCAN", "program": "dft", "energy_above_hull_meV_per_atom": 0, "magnetic_order": "none"}, "run_times": {"this_property": ["HSE06 single point (48 atoms, 6 k-points): 13 s on 16 vCPUs (AMD EPYC).", "HSE06 DFPT permittivity and Born charges with their ground state (48 atoms, 6 k-points, further k-points of its own for the field's response): 2.0 min on 32 vCPUs (Intel Xeon).", "Together these used 67 vCPU-minutes."]}}